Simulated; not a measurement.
{"formula": "Tm(HCO2)3", "space_group": "R3m", "property": "orbital make-up of the electronic states", "method": {"name": "r²SCAN, with Löwdin's projections of the states", "program": "our DFT code", "known_error": "In our tests on 61 crystals, our DFT code and VASP agreed within 0.05 eV on a centre and 1 point on a share nine times in ten, but another choice of orbitals often changes a share by 10 to 60% of itself, and typically moves a centre by 0.1 eV, or by 0.3 for an early metal's d and 0.7 for a metal's p."}, "notes": ["Our DFT code projects the states on free atoms' orbitals, made orthogonal by Löwdin's method, and our own script averages over energy, so counts and shares are approximate.", "A shell's centre is the mean energy of the middle 80% of its filled states, over all its element's atoms, and its marks are the means around their 10% and 90% points. Its count includes its share of the bonds, so a formally empty shell has one too.", "What a shell has below the lowest energy that is counted, as in the 2s bands of N, O and F, is left out, so its count can be short.", "Energies are from the valence-band top, and states are counted down to −12 eV. A shell may have gaps between its marks, so its centre is a mean and needn't be a level. Weight in a distant band can pull a mark far out, and the centre too.", "The shares of the highest filled and the lowest empty state are means over any states that are degenerate with them. Those within 0.3 eV can differ, since a flatter band nearby can outweigh that state.", "The rest of the states lies in shells that aren't named, such as most elements' outer s, or in no orbital, as between the atoms. Most metals' empty p shells aren't projected on, so their neighbours' counts and shares take in part of that weight.", "The d shell of Tm is wide enough to take in part of the neighbours' states, so its weight in the filled states can be too high.", "The remaining notes are on the crystal's structure and ground state.", "Tm is calculated as trivalent, with its 4f electrons held in the core, so their moment and levels are left out. Its PAW file is pslibrary's, regenerated with an added f projector that was set by agreement with VASP.", "Tm's empty 4f level may really lie below the conduction band, and narrow the gap.", "The gap in r²SCAN is usually too narrow, unless a real 4f level lies inside it."], "structure": {"cell": {"a": 10.248, "c": 3.908}, "sites": [["Tm", "3a", 0, 0, 0], ["H", "9b", 0.1613, 0.8387, 0.4809], ["C", "9b", 0.1794, 0.8206, 0.2134], ["O", "9b", 0.1302, 0.8698, 0.9833], ["O", "9b", 0.2497, 0.7503, 0.159]], "relaxed_in": "r²SCAN", "starting_structure": "a calculated one from the Materials Project"}, "values": {"filled_shells": {"Tm 5d": {"electrons_per_atom": 1.2, "centre_eV": -4.17, "lower_mark_eV": -8.1, "upper_mark_eV": -1.1}, "H 1s": {"electrons_per_atom": 0.8, "centre_eV": -5.71, "lower_mark_eV": -9.4, "upper_mark_eV": -0.6}, "C 2p": {"electrons_per_atom": 2.0, "centre_eV": -5.95, "lower_mark_eV": -8.9, "upper_mark_eV": -3.6}, "O 2p": {"electrons_per_atom": 4.7, "centre_eV": -3.33, "lower_mark_eV": -7.5, "upper_mark_eV": -0.8}}, "shares_within_0.3_eV_of_the_valence_band_top_percent": {"O 2p": 78, "H 1s": 9, "C 2p": 5, "Tm 5d": 2, "the rest": 6}, "shares_within_0.3_eV_of_the_conduction_band_bottom_percent": {"C 2p": 53, "O 2p": 30, "Tm 5d": 10, "the rest": 7}, "shares_of_the_highest_filled_state_percent": {"O 2p": 77, "H 1s": 9, "C 2p": 5, "Tm 5d": 2, "the rest": 6}, "shares_of_the_lowest_empty_state_percent": {"C 2p": 52, "O 2p": 29, "Tm 5d": 12, "the rest": 7}}, "ground_state": {"method": "r²SCAN", "program": "our DFT code", "energy_above_hull_meV_per_atom": 132, "magnetic_order_without_4f_moments": "none"}, "run_times": {"this_property": ["Our DFT code, r²SCAN single point with density of states (13 atoms, 7×7×7 k-mesh, 16×16×16 k-mesh for the density of states): 22 s on 16 vCPUs (AMD EPYC)."]}}